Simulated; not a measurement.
{"formula": "Ti8TaNb2", "space_group": "C2/m", "property": "orbital make-up of the electronic states", "method": {"name": "r²SCAN, with Löwdin's projections of the states", "program": "our DFT code", "known_error": "In our tests on 61 crystals, our DFT code and VASP agreed within 0.05 eV on a centre and 1 point on a share nine times in ten, but another choice of orbitals often changes a share by 10 to 60% of itself, and typically moves a centre by 0.1 eV, or by 0.3 for an early metal's d and 0.7 for a metal's p."}, "notes": ["Our DFT code projects the states on free atoms' orbitals, made orthogonal by Löwdin's method, and our own script averages over energy, so counts and shares are approximate.", "A shell's centre is the mean energy of the middle 80% of its filled states, over all its element's atoms, and its marks are the means around their 10% and 90% points. Its count includes its share of the bonds, so a formally empty shell has one too.", "Energies are from the Fermi level, and states are counted down to −17 eV. A shell may have gaps between its marks, so its centre is a mean and needn't be a level. Weight in a distant band can pull a mark far out, and the centre too.", "Densities of states are of both spins, and are converged to about 5%, except beside narrow peaks and in dips. Those at the Fermi level are averaged over about 0.1 eV, so beside a steep edge they take in its tail.", "The rest of the states lies in shells that aren't named, such as most elements' outer s, or in no orbital, as between the atoms. Most metals' empty p shells aren't projected on, so their neighbours' counts and shares take in part of that weight.", "These states are calculated without spin–orbit coupling, which would split Ta 5d.", "The remaining notes are on the crystal's structure and ground state.", "r²SCAN can give a metal moments that are too large, or that the real one lacks, and can choose the wrong order."], "caution": "The crystal's structure or ground state is in some doubt; see the notes after the results.", "values": {"filled_shells": {"Ti 3d": {"electrons_per_atom": 2.9, "centre_eV": -1.22, "lower_mark_eV": -2.6, "upper_mark_eV": -0.2}, "Ta 5d": {"electrons_per_atom": 4.2, "centre_eV": -1.58, "lower_mark_eV": -2.9, "upper_mark_eV": -0.4}, "Nb 4d": {"electrons_per_atom": 4.6, "centre_eV": -1.49, "lower_mark_eV": -2.8, "upper_mark_eV": -0.4}}, "states_at_the_fermi_level_per_eV_per_atom": 1.19, "mean_states_per_eV_per_atom_in_ranges_from_the_fermi_level": {"−1.5 to 0 eV": 1.44, "−0.3 to 0 eV": 1.34, "0 to 0.3 eV": 1.22, "0 to 1.5 eV": 1.09}, "shares_at_the_fermi_level_percent": {"Ti 3d": 66, "Nb 4d": 13, "Ta 5d": 6, "the rest": 16}, "states_at_the_fermi_level_per_eV_per_atom_of_its_element": {"Ti 3d": 1.07, "Ta 5d": 0.77, "Nb 4d": 0.83}}, "structure": {"cell": {"a": 13.869, "b": 4.59, "c": 6.911, "beta": 118.59}, "sites": [["Ti", "4i", 0.099, 0, 0.4586], ["Ti", "4i", 0.1761, 0, 0.9098], ["Ti", "4i", 0.3508, 0, 0.8068], ["Ti", "4i", 0.4685, 0, 0.2649], ["Ta", "2a", 0, 0, 0], ["Nb", "4i", 0.2833, 0, 0.3549]], "relaxed_in": "r²SCAN", "starting_structure": "a calculated one from the Alexandria database"}, "ground_state": {"method": "r²SCAN", "program": "our DFT code", "energy_above_hull_meV_per_atom": 77, "magnetic_order": "ferrimagnetic", "kind_of_order_is_decided_in_this_method": false}, "notes_on_the_results": {"notes": ["Within 1.5 eV of the Fermi level the density of states, per eV and atom and averaged over about 0.1 eV, is highest (1.82) at −0.85 eV. It stays above half of that from −1.38 to +1.03 eV. Within 1.5 eV of the Fermi level it is lowest (0.56) at +1.40 eV.", "The remaining notes are on the crystal's structure and ground state.", "The magnetic order is undecided, since the lowest states are too close to rank with confidence."]}, "run_times": {"this_property": ["Our DFT code, r²SCAN single point with density of states (11 atoms, 384 k-points, 2,475-point k-mesh for the density of states, spin-polarised): 2.6 min on 16 vCPUs (AMD EPYC)."]}}